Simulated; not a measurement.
{"series": "Exchange of hydroxide, oxide or water for HF, to give Ta(V) with 3 × fluoride, at a net charge of q", "what_changes": "the net charge q, by protons", "about": "These values are gathered from the members' own records, and the series may have further members that aren't given here. A pair of members is compared in the methods that have both. The methods disagree on it if two put it in opposite orders, each by more than any stated margin, and it's otherwise too close to tell if one is within that margin. Signs are counted likewise. A percentage is null where the mean size is within the margin. Agreement between methods doesn't show that they're right.", "quantities": [{"quantity": "log₁₀ K of exchange, with 12 outer waters", "methods_and_checks": ["Single points in def2-TZVPD and SMD water, with any CCSD(T) in a local approximation (DLPNO) and near its basis limit, on B3LYP-D4's structures and vibrations of the lowest forms that a learned potential proposed, at 25 °C. Any CCSD(T) has ωB97M-V's outer waters. All methods share their arrangements, which scatter by about 6 kJ/mol a solute, so small differences between members may be chance. We found too few measured constants of this sort to check it. As a rough guide, this is the check of our binding constants. Against 553 binding constants that were measured, or follow from measured constants, ωB97M-V's values with 12 outer waters were 2.5 powers of ten off on average (50% of their mean size), with a mean error of +1.8.", "The local approximation can err more for a metal's oxo ions than for other species. On seven such reactions it was within 0.04 eV of canonical CCSD(T) for four, and off by 1.0, 2.2 and 2.3 powers of ten for the rest, the last being for HMnO₄'s pKa with no outer waters, which it puts at −2.0 against the canonical −4.3 (about 50% off)."], "members": [{"member": "q = 0", "note": "[TaF₂(OH)₃(H₂O)] + HF ⇌ [TaF₃(OH)₂(H₂O)] + H₂O.", "ωB97M-V": 3.7, "PBE0-D3(BJ)": 4.1, "r²SCAN-D4": 2.9, "CCSD(T)": 3.3}, {"member": "q = −1", "note": "[TaOF₂(OH)₂(H₂O)]⁻ + HF ⇌ [TaOF₃(OH)(H₂O)]⁻ + H₂O.", "ωB97M-V": 6.5, "PBE0-D3(BJ)": 4.8, "r²SCAN-D4": 5.0, "CCSD(T)": 6.4}], "agreement": {"margin": 0.5, "all methods": {"on_each_member's_sign": {"agree": 2, "disagree": 0}, "on_each_pair's_order": {"agree": 1, "disagree": 0}}, "PBE0-D3(BJ) against ωB97M-V": {"on_each_member's_sign": {"agree": 2, "disagree": 0}, "on_each_pair's_order": {"agree": 1, "disagree": 0}, "mean_difference": -0.65, "mean_absolute_difference_as_percent_of_the_mean_size": 20.6, "mean_absolute_difference_in_changes_between_members_as_percent_of_their_mean_size": 75.0}, "r²SCAN-D4 against ωB97M-V": {"on_each_member's_sign": {"agree": 2, "disagree": 0}, "on_each_pair's_order": {"agree": 1, "disagree": 0}, "mean_difference": -1.15, "mean_absolute_difference_as_percent_of_the_mean_size": 22.5, "mean_absolute_difference_in_changes_between_members_as_percent_of_their_mean_size": 25.0}, "CCSD(T) against ωB97M-V": {"on_each_member's_sign": {"agree": 2, "disagree": 0}, "on_each_pair's_order": {"agree": 1, "disagree": 0}, "mean_difference": -0.25, "mean_absolute_difference_as_percent_of_the_mean_size": 4.9, "mean_absolute_difference_in_changes_between_members_as_percent_of_their_mean_size": 10.7}}}, {"quantity": "log₁₀ K of exchange, with no outer waters", "methods_and_checks": ["Single points in def2-TZVPD and SMD water, with any CCSD(T) in a local approximation (DLPNO) and near its basis limit, on B3LYP-D4's structures and vibrations of the lowest forms that a learned potential proposed, at 25 °C. Each species' form was chosen by ωB97M-V, allowing for outer waters, and so needn't be its lowest without them, or in another method. We found too few measured constants of this sort to check it. As a rough guide, this is the check of our binding constants. Against 553 binding constants that were measured, or follow from measured constants, ωB97M-V's values with no outer waters were 9.3 powers of ten off on average (185% of their mean size), with a mean error of +9.3.", "The local approximation can err more for a metal's oxo ions than for other species. On seven such reactions it was within 0.04 eV of canonical CCSD(T) for four, and off by 1.0, 2.2 and 2.3 powers of ten for the rest, the last being for HMnO₄'s pKa with no outer waters, which it puts at −2.0 against the canonical −4.3 (about 50% off)."], "members": [{"member": "q = 0", "note": "[TaF₂(OH)₃(H₂O)] + HF ⇌ [TaF₃(OH)₂(H₂O)] + H₂O.", "ωB97M-V": 6.0, "PBE0-D3(BJ)": 5.8, "r²SCAN-D4": 6.5, "LC-ωPBE-D3(BJ)": 6.4, "CCSD(T)": 5.7}, {"member": "q = −1", "note": "[TaOF₂(OH)₂(H₂O)]⁻ + HF ⇌ [TaOF₃(OH)(H₂O)]⁻ + H₂O.", "ωB97M-V": 9.8, "PBE0-D3(BJ)": 9.7, "r²SCAN-D4": 10.4, "LC-ωPBE-D3(BJ)": 10.2, "CCSD(T)": 9.7}], "agreement": {"margin": 0.5, "all methods": {"on_each_member's_sign": {"agree": 2, "disagree": 0}, "on_each_pair's_order": {"agree": 1, "disagree": 0}}, "PBE0-D3(BJ) against ωB97M-V": {"on_each_member's_sign": {"agree": 2, "disagree": 0}, "on_each_pair's_order": {"agree": 1, "disagree": 0}, "mean_difference": -0.15, "mean_absolute_difference_as_percent_of_the_mean_size": 1.9, "mean_absolute_difference_in_changes_between_members_as_percent_of_their_mean_size": 2.6}, "r²SCAN-D4 against ωB97M-V": {"on_each_member's_sign": {"agree": 2, "disagree": 0}, "on_each_pair's_order": {"agree": 1, "disagree": 0}, "mean_difference": 0.55, "mean_absolute_difference_as_percent_of_the_mean_size": 7.0, "mean_absolute_difference_in_changes_between_members_as_percent_of_their_mean_size": 2.6}, "LC-ωPBE-D3(BJ) against ωB97M-V": {"on_each_member's_sign": {"agree": 2, "disagree": 0}, "on_each_pair's_order": {"agree": 1, "disagree": 0}, "mean_difference": 0.4, "mean_absolute_difference_as_percent_of_the_mean_size": 5.1, "mean_absolute_difference_in_changes_between_members_as_percent_of_their_mean_size": 0.0}, "CCSD(T) against ωB97M-V": {"on_each_member's_sign": {"agree": 2, "disagree": 0}, "on_each_pair's_order": {"agree": 1, "disagree": 0}, "mean_difference": -0.2, "mean_absolute_difference_as_percent_of_the_mean_size": 2.5, "mean_absolute_difference_in_changes_between_members_as_percent_of_their_mean_size": 5.3}}}, {"quantity": "the product's shortest bond from the centre to that ligand, in Å", "methods_and_checks": ["B3LYP-D4 in C-PCM water, with no outer waters. Each species' form was chosen by ωB97M-V, allowing for outer waters, and so needn't be its lowest without them, or in another method."], "members": [{"member": "q = 0", "note": "In [TaF₃(OH)₂(H₂O)].", "B3LYP-D4": 1.912}, {"member": "q = −1", "note": "In [TaOF₃(OH)(H₂O)]⁻.", "B3LYP-D4": 1.967}]}]}